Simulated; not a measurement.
{"formula": "Si2H6Se", "space_group": "P4_32_12", "property": "Bader charges", "method": {"name": "r²SCAN+rVV10, with Bader's analysis of the density", "program": "our DFT code", "known_error": "In our tests on over 100 crystals, our DFT code's and VASP's mean charges of an element differed by 0.01 e in the median, and by about 0.3 e at most, in perchlorates, where our DFT code's match a calculation with all the electrons."}, "notes": ["A Bader charge is not an oxidation state: in a salt it's usually smaller, and in an alloy it also counts how the atoms share the space.", "Our own script averages the atoms' charges, and gives any maximum of the density on a bond between two like atoms of a non-metal or metalloid to those atoms.", "The remaining notes are on the crystal's structure and ground state.", "In a crystal of molecules, the gap in r²SCAN+rVV10 was typically 35 to 45% narrower than by G₀W₀ in our tests."], "structure": {"cell": {"a": 8.152, "c": 15.261}, "sites": [["Si", "8b", 0.0972, 0.2642, 0.1469], ["Si", "8b", 0.1607, 0.2751, 0.6607], ["H", "8b", 0.0305, 0.393, 0.6861], ["H", "8b", 0.0592, 0.756, 0.695], ["H", "8b", 0.1032, 0.1569, 0.8853], ["H", "8b", 0.0935, 0.1058, 0.662], ["H", "8b", 0.0843, 0.3847, 0.0747], ["H", "8b", 0.1827, 0.7319, 0.3245], ["Se", "8b", 0.1268, 0.7879, 0.9913]], "relaxed_in": "r²SCAN+rVV10", "starting_structure": "a calculated one from the Materials Project"}, "values": {"mean_charges_e": {"Si": 2.65, "H": -0.68, "Se": -1.23}, "mean_basin_volumes_Å3": {"Si": 6.8, "H": 12.8, "Se": 36.0}}, "ground_state": {"method": "r²SCAN+rVV10", "program": "our DFT code", "energy_above_hull_meV_per_atom": 0, "magnetic_order": "none"}, "run_times": {"this_property": ["Our DFT code, r²SCAN+rVV10 single point with Bader charges (72 atoms, 75 k-points): 35 s on 16 vCPUs (AMD EPYC)."]}}